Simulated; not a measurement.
{"material": "amorphous SiO₂/largely crystalline HfO₂ with an oxide layer of 75% P and 25% La", "family": "dipole layers between amorphous silica and largely crystalline hafnia", "design": {"dopant": "La", "codopant": "P", "share": 75}, "added_cations_1e14_per_cm2": {"La": 1.81, "P": 5.44}, "method": "Learned potentials made this structure. NEP89 quenched the two films, and PET-MAD relaxed them, and then, with every mass set to 25 u, melted the middle of the stack at 5000 K, held it at 3200 K for 4.5 ps, cooled it to 1400 K in 9 ps and then to 100 K, and relaxed it. r²SCAN at 500 eV (PAW, Γ point, dipole correction) then relaxed it for up to 12 steps, towards 0.12 eV/Å. Atoms tagged 0 stayed where the potentials put them, and those tagged 2 moved as one body. The undoped stacks' and crystalline oxides' values were calculated beforehand in the DFT code, with the same PAW files. A threshold shift is the vacuum step of a blank, which is the same stack with a layer of HfO₂, less this stack's. In trials with P alone, no chain of bonds joined the silica to the hafnia in 3 of 16 cells. The shift of such a cell is that of two separate faces with the oxide between them, and not of a bonded gate stack.", "check_against_measurements": "This method missed its check: for six elements, differences between mean shifts were 0.32 V off, where 0.25 was allowed and predicting no change gives 0.44. That supports a large change's direction, and not its size. The other quantities are unchecked. No measured shift was compared for P.", "limits": "There is no silicon channel, gate metal or fixed charge, and the layer was put at the interface by hand. The potentials have no explicit long-range electrostatics. PET-MAD's energies favour large dipoles more than r²SCAN's do, so it probably exaggerates differences between layers. The slab's free faces can set its gap. The melt's height is fixed by an assumed volume for each oxide, which the added thickness mostly repeats.", "note": "This is one small glass. Its step scatters from glass to glass by 0.6 to 1.2 V, depending on the layer, so only the mean of many is a prediction. A state's shares are as the DFT code divides it among the atoms, and another division would give other shares.", "zero_of_the_shifts": "The blank only adds HfO₂ to HfO₂, which should shift nothing, yet its vacuum step lies 0.26 ± 0.05 V from that of the stack with no layer, for an unknown cause. So the zero of these shifts is unsure by about that much, and those from the blank were mostly more negative than the measured ones.", "threshold_shift_of_all_cells_V": {"mean": -0.51, "standard_error": 0.103, "cells": 127, "mean_from_the_stack_with_no_layer": -0.246}, "r2SCAN": {"vacuum_step_hafnia_less_silica_eV": 0.23, "slab_gap_eV": 3.701, "highest_filled_state_shares": {"O": 0.94, "Si": 0.0, "Hf": 0.05, "P": 0.0, "La": 0.0}, "lowest_empty_state_shares": {"O": 0.71, "Si": 0.28, "Hf": 0.0, "P": 0.0, "La": 0.0}, "threshold_shift_V": -0.777, "largest_force_left_eV_per_angstrom": 0.083, "dopants": {"La": {"effective_coordination_number": 4.79, "oxygen_bond_angstrom": 2.383, "share_of_its_oxygens_on_Si": 0.18, "share_of_its_oxygens_on_Hf": 0.27}, "P": {"effective_coordination_number": 3.89, "oxygen_bond_angstrom": 1.539, "share_of_its_oxygens_on_Si": 0.29, "share_of_its_oxygens_on_Hf": 0.46}}, "Si_O_Si_bridges": 43, "oxygens_on_one_Si": 10, "O_O_bonds": 0}, "structure_from_the_learned_potentials": {"cell_angstrom": [10.5, 10.5, 30.0], "elements": "O O Si Si O O O O O Si O O O Si Si Si O O Si O Si O O Si O Si O Si O O O O O O O Si Si O Si O Si Si Si O O O Si Si O Si O O O O Si O O Si O O O O O O Si O O O O O Si O Hf O O O O Hf Hf Hf O O O O O Hf O Hf O Hf O O O O Hf Hf O O Hf O O O Hf Hf Hf O O O O Hf O O Hf O O Hf Hf O O O O O O O O Hf O Hf O O O O Hf O O O Hf Hf O Hf O O Hf O O P O O O O O O O O La O O O O P O O P P P O O O P La", "tags": "01011100010100111110101100111011011000000010000101000001101110110101001122121222111121212111222212121112122211222112112212211112111212212221121211111111111111111111111111", "positions_angstrom": [[4.548, 9.423, 6.181], [9.522, 3.608, 9.412], [1.286, 8.733, 8.791], [2.343, 2.105, 9.056], [3.372, 2.249, 13.853], [4.796, 1.56, 11.813], [8.358, 1.677, 8.352], [8.595, 7.397, 7.645], [8.01, 4.345, 7.457], [4.434, 5.452, 9.964], [7.079, 8.586, 5.692], [2.651, 1.168, 10.293], [4.397, 6.359, 8.568], [4.321, 5.8, 7.072], [5.588, 9.901, 15.557], [4.077, 0.936, 13.119], [9.077, 8.57, 10.12], [8.711, 4.718, 11.948], [9.471, 4.789, 10.521], [0.946, 1.65, 8.334], [9.373, 7.351, 9.057], [2.76, 8.645, 8.103], [6.191, 1.545, 9.713], [5.754, 4.897, 12.386], [8.089, 6.135, 5.466], [7.242, 4.876, 6.112], [6.793, 8.929, 15.17], [5.503, 2.574, 10.753], [5.982, 0.192, 16.922], [6.336, 0.711, 5.21], [5.46, 5.919, 11.128], [2.962, 5.731, 10.595], [6.229, 2.314, 7.249], [4.991, 0.256, 14.246], [2.409, 3.534, 11.986], [0.662, 1.818, 6.723], [0.393, 9.435, 6.116], [3.767, 2.085, 8.184], [6.037, 2.273, 5.652], [2.039, 2.406, 6.147], [8.977, 3.139, 7.921], [6.831, 1.205, 8.25], [1.901, 0.107, 11.228], [0.237, 0.528, 5.817], [6.647, 10.227, 7.629], [4.456, 2.57, 5.511], [3.451, 2.866, 6.766], [8.99, 8.701, 11.728], [1.895, 8.942, 5.674], [1.931, 4.522, 10.765], [9.952, 2.892, 6.638], [6.951, 3.549, 5.14], [3.434, 4.455, 7.048], [9.718, 8.455, 5.523], [8.378, 7.651, 6.058], [6.362, 3.518, 11.763], [1.969, 3.614, 9.453], [3.227, 8.516, 6.529], [0.708, 2.186, 19.028], [0.479, 5.089, 11.03], [2.874, 10.453, 12.525], [3.613, 6.975, 6.202], [6.743, 5.657, 13.367], [4.683, 3.796, 9.926], [6.135, 9.835, 6.131], [8.817, 6.039, 9.762], [0.512, 7.299, 8.967], [8.376, 7.397, 12.376], [0.296, 9.447, 7.729], [5.799, 5.492, 6.506], [8.337, 5.892, 13.077], [1.52, 9.352, 10.278], [1.467, 0.134, 23.33], [5.302, 8.888, 22.851], [9.103, 3.603, 20.915], [0.099, 0.137, 24.803], [1.185, 6.997, 21.182], [9.304, 1.883, 24.431], [1.466, 7.134, 23.329], [9.304, 8.882, 24.433], [3.817, 7.018, 20.826], [7.638, 3.381, 14.865], [3.677, 8.948, 19.288], [8.035, 9.17, 18.411], [5.347, 7.137, 24.809], [7.604, 3.526, 19.43], [8.159, 0.133, 24.859], [5.149, 5.45, 20.727], [2.579, 1.884, 23.047], [10.163, 5.412, 20.817], [3.278, 1.872, 19.561], [0.293, 1.93, 16.432], [0.1, 7.136, 24.804], [8.159, 3.634, 24.858], [4.051, 8.882, 24.434], [6.716, 7.134, 23.335], [6.178, 5.071, 18.996], [0.052, 5.389, 22.846], [2.452, 0.005, 19.644], [7.827, 1.884, 23.047], [4.208, 8.935, 15.862], [6.023, 2.17, 19.164], [4.968, 5.19, 17.329], [1.466, 3.634, 23.33], [5.032, 8.814, 20.806], [8.158, 7.133, 24.86], [5.347, 0.136, 24.808], [7.828, 5.385, 23.046], [9.752, 1.094, 13.812], [4.889, 1.934, 20.767], [7.83, 8.883, 23.047], [5.348, 3.636, 24.81], [4.051, 5.383, 24.436], [3.545, 5.321, 18.856], [3.925, 3.787, 20.938], [4.052, 1.882, 24.436], [7.128, 0.373, 18.651], [6.297, 7.17, 21.218], [0.052, 8.888, 22.847], [5.301, 5.388, 22.852], [1.068, 8.867, 19.411], [0.099, 3.635, 24.802], [2.906, 3.634, 24.858], [6.315, 10.372, 20.463], [1.187, 3.788, 21.142], [10.026, 1.718, 20.728], [6.458, 3.679, 21.222], [6.716, 0.133, 23.336], [3.918, 0.084, 21.185], [9.118, 10.472, 21.028], [6.916, 5.372, 16.393], [2.907, 0.133, 24.858], [2.389, 7.267, 19.417], [0.052, 1.888, 22.845], [2.58, 8.884, 23.043], [1.157, 0.319, 21.172], [9.303, 5.384, 24.432], [6.715, 3.634, 23.335], [5.3, 1.889, 22.852], [2.404, 3.679, 19.534], [9.067, 5.103, 18.874], [2.906, 7.133, 24.857], [10.099, 8.781, 20.796], [2.579, 5.384, 23.045], [8.553, 1.695, 19.255], [6.995, 3.8, 16.156], [10.46, 4.626, 16.808], [1.986, 0.557, 17.682], [4.055, 6.307, 15.817], [2.653, 7.624, 17.359], [0.456, 0.81, 11.657], [9.119, 7.091, 20.8], [0.908, 5.561, 18.989], [2.281, 3.125, 17.485], [10.087, 3.534, 14.834], [5.226, 7.363, 17.591], [4.347, 4.513, 13.207], [5.464, 3.494, 16.322], [10.323, 9.168, 12.694], [10.195, 5.596, 17.901], [7.772, 3.211, 17.329], [9.263, 5.74, 14.334], [9.881, 0.211, 12.645], [1.309, 1.922, 17.532], [3.026, 3.704, 13.425], [2.019, 4.286, 14.331], [8.513, 10.322, 11.916], [9.964, 7.014, 17.479], [3.987, 7.62, 16.634], [7.758, 7.66, 16.79]]}, "structure_after_r2SCAN": {"cell_angstrom": [10.5, 10.5, 30.0], "elements": "O O Si Si O O O O O Si O O O Si Si Si O O Si O Si O O Si O Si O Si O O O O O O O Si Si O Si O Si Si Si O O O Si Si O Si O O O O Si O O Si O O O O O O Si O O O O O Si O Hf O O O O Hf Hf Hf O O O O O Hf O Hf O Hf O O O O Hf Hf O O Hf O O O Hf Hf Hf O O O O Hf O O Hf O O Hf Hf O O O O O O O O Hf O Hf O O O O Hf O O O Hf Hf O Hf O O Hf O O P O O O O O O O O La O O O O P O O P P P O O O P La", "tags": "01011100010100111110101100111011011000000010000101000001101110110101001122121222111121212111222212121112122211222112112212211112111212212221121211111111111111111111111111", "positions_angstrom": [[4.548, 9.423, 6.181], [9.508, 3.612, 9.41], [1.286, 8.733, 8.791], [2.337, 2.121, 9.054], [3.33, 2.264, 13.809], [4.718, 1.595, 11.738], [8.358, 1.677, 8.352], [8.595, 7.397, 7.645], [8.01, 4.345, 7.457], [4.412, 5.46, 9.958], [7.079, 8.586, 5.692], [2.602, 1.171, 10.278], [4.397, 6.359, 8.568], [4.321, 5.8, 7.072], [5.603, 9.88, 15.372], [4.034, 0.963, 13.058], [9.068, 8.591, 10.075], [8.682, 4.729, 11.941], [9.444, 4.794, 10.52], [0.946, 1.65, 8.334], [9.374, 7.351, 9.058], [2.76, 8.645, 8.103], [6.187, 1.563, 9.698], [5.709, 4.905, 12.366], [8.089, 6.135, 5.466], [7.242, 4.876, 6.112], [6.793, 8.913, 14.934], [5.479, 2.598, 10.724], [5.993, 0.145, 16.741], [6.336, 0.711, 5.21], [5.433, 5.931, 11.106], [2.934, 5.739, 10.565], [6.229, 2.314, 7.249], [5.023, 0.293, 14.102], [2.381, 3.517, 11.923], [0.662, 1.818, 6.723], [0.393, 9.435, 6.116], [3.767, 2.085, 8.184], [6.037, 2.273, 5.652], [2.039, 2.406, 6.147], [8.977, 3.139, 7.921], [6.831, 1.205, 8.25], [1.85, 0.118, 11.216], [0.237, 0.528, 5.817], [6.647, 10.227, 7.629], [4.456, 2.57, 5.511], [3.451, 2.866, 6.766], [8.922, 8.718, 11.683], [1.895, 8.942, 5.674], [1.905, 4.532, 10.734], [9.952, 2.892, 6.638], [6.951, 3.549, 5.14], [3.434, 4.455, 7.048], [9.718, 8.455, 5.523], [8.378, 7.651, 6.058], [6.336, 3.537, 11.732], [1.951, 3.635, 9.409], [3.227, 8.516, 6.529], [0.708, 2.175, 18.766], [0.456, 5.102, 11.006], [2.817, 10.476, 12.506], [3.613, 6.975, 6.202], [6.679, 5.706, 13.322], [4.666, 3.811, 9.88], [6.135, 9.835, 6.131], [8.804, 6.038, 9.744], [0.512, 7.299, 8.967], [8.295, 7.402, 12.274], [0.296, 9.447, 7.729], [5.799, 5.492, 6.506], [8.268, 5.931, 13.042], [1.508, 9.347, 10.273], [1.418, 0.162, 23.073], [5.253, 8.917, 22.594], [9.054, 3.647, 20.646], [0.049, 0.166, 24.546], [1.133, 7.041, 20.923], [9.255, 1.912, 24.173], [1.417, 7.163, 23.072], [9.255, 8.911, 24.176], [3.763, 7.042, 20.57], [7.526, 3.403, 14.594], [3.63, 8.971, 19.031], [8.1, 9.204, 18.177], [5.298, 7.166, 24.552], [7.566, 3.554, 19.171], [8.11, 0.162, 24.602], [5.104, 5.481, 20.478], [2.53, 1.912, 22.789], [10.104, 5.46, 20.579], [3.251, 1.898, 19.324], [0.299, 1.914, 16.19], [0.05, 7.165, 24.546], [8.109, 3.663, 24.6], [4.002, 8.911, 24.177], [6.666, 7.163, 23.078], [6.114, 5.07, 18.736], [0.002, 5.418, 22.589], [2.413, 0.033, 19.394], [7.778, 1.913, 22.79], [4.203, 8.939, 15.614], [6.011, 2.172, 18.918], [4.889, 5.191, 17.094], [1.417, 3.663, 23.072], [4.98, 8.833, 20.556], [8.109, 7.162, 24.603], [5.298, 0.164, 24.551], [7.778, 5.414, 22.789], [9.646, 1.109, 13.735], [4.856, 1.961, 20.512], [7.78, 8.912, 22.79], [5.298, 3.664, 24.552], [4.002, 5.412, 24.178], [3.485, 5.348, 18.608], [3.88, 3.814, 20.686], [4.003, 1.911, 24.179], [7.148, 0.377, 18.452], [6.244, 7.192, 20.952], [0.003, 8.917, 22.59], [5.252, 5.417, 22.595], [1.025, 8.905, 19.148], [0.049, 3.664, 24.544], [2.857, 3.663, 24.6], [6.29, 10.366, 20.217], [1.129, 3.789, 20.887], [10.002, 1.762, 20.479], [6.414, 3.707, 20.958], [6.667, 0.162, 23.079], [3.876, 0.104, 20.932], [9.073, 10.524, 20.77], [6.841, 5.374, 16.148], [2.858, 0.162, 24.601], [2.342, 7.306, 19.162], [0.002, 1.917, 22.587], [2.531, 8.913, 22.786], [1.11, 0.34, 20.916], [9.254, 5.412, 24.174], [6.666, 3.663, 23.078], [5.251, 1.918, 22.594], [2.369, 3.698, 19.302], [9.002, 5.177, 18.603], [2.856, 7.162, 24.599], [10.053, 8.829, 20.535], [2.53, 5.413, 22.788], [8.554, 1.746, 18.98], [6.919, 3.815, 15.908], [10.476, 4.598, 16.633], [2.017, 0.57, 17.412], [4.018, 6.324, 15.56], [2.621, 7.645, 17.095], [0.389, 0.802, 11.605], [9.07, 7.135, 20.57], [0.865, 5.578, 18.771], [2.285, 3.138, 17.236], [9.96, 3.528, 14.721], [5.187, 7.362, 17.348], [4.295, 4.513, 13.15], [5.399, 3.488, 16.095], [10.232, 9.18, 12.665], [10.18, 5.614, 17.673], [7.752, 3.226, 17.043], [9.187, 5.834, 14.303], [9.795, 0.22, 12.585], [1.327, 1.928, 17.281], [2.973, 3.708, 13.376], [1.95, 4.308, 14.242], [8.44, 10.334, 11.834], [10.004, 7.021, 17.202], [3.96, 7.63, 16.386], [7.788, 7.668, 16.578]]}, "run_times": ["melt and quench of 2 cells with the learned potential PET-MAD, 64 runs (170 atoms): 2,454 to 5,757 s each on 4 vCPUs (AMD EPYC, Intel Xeon).", "r²SCAN relaxation, 128 runs (170 atoms): 108 to 1,222 s each on 16 vCPUs (AMD EPYC, Intel Xeon).", "HSE06 single point, 4 runs (170 atoms): 408 to 921 s each on 16 vCPUs (AMD EPYC, Intel Xeon)."]}